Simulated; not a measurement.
{"material": "amorphous Hf₅₃Mg₄₇ oxide", "nominal_atomic_percent": {"Hf": 20.95, "Mg": 18.58, "O": 60.47}, "how_its_cells_were_made": "The learned potential PET-MAD-S 1.6 cooled 6 melts of about 100 atoms (starting temperature 3900 to 4500 K) at 88 to 890 K/ps, with its pressure corrected to DFT's, to 45% of their starting temperature, and then to 300 K in a few ps. VASP, in r²SCAN+rVV10 without spin, then relaxed each glass's atoms and volume at 0 K. Springs kept the hot anions from pairing. So fast a quench leaves more disorder than a real glass has, and the composition may really crystallise or unmix.", "cell": "Number 4 of 6. One cell's values scatter about the glass's.", "atoms_in_the_cell": {"Hf": 21, "Mg": 19, "O": 61}, "structure": {"method": "A learned potential's quench, last relaxed in r²SCAN+rVV10 by our DFT code.", "cubic_cell_side_angstrom": 10.625, "positions_angstrom": {"Hf": [[7.03, 7.8, 9.89], [4.97, 10.04, 0.92], [3.16, 5.36, 1.92], [5.16, 4.88, 4.5], [6.1, 4.74, 7.71], [2.29, 5.77, 7.27], [0.63, 5.17, 10.36], [10.55, 0.45, 2.76], [1.94, 0.41, 0.26], [6.91, 2.17, 5.79], [9.89, 10.28, 8.96], [0.1, 5.82, 4.69], [7.17, 9.69, 6.87], [8.1, 3.14, 3.13], [8.98, 5.76, 1.93], [1.85, 2.15, 7.93], [9.87, 4.42, 7.52], [6.02, 7.43, 2.36], [4.82, 1.42, 8.65], [10.26, 1.31, 5.7], [3.55, 0.1, 5.98]], "Mg": [[1.62, 8.27, 9.34], [7.78, 2.08, 8.73], [3.97, 6.5, 9.81], [7.69, 6.73, 5.08], [0.97, 9.21, 5.94], [4.75, 2.01, 2.81], [8.8, 8.97, 4.05], [0.02, 8.44, 1.44], [2.75, 7.25, 4.41], [3.07, 10.15, 3.15], [9.53, 2.62, 0.44], [4.39, 9.02, 8.97], [9.71, 7.55, 7.39], [4.85, 7.53, 6.66], [1.01, 3.23, 2.39], [5.85, 10.05, 3.97], [6.51, 4.7, 0.11], [3.5, 3.85, 9.96], [7.86, 0.13, 1.25]], "O": [[1.84, 4.13, 8.68], [5.93, 3.14, 9.28], [0.55, 2.01, 3.96], [7.29, 6.5, 1.0], [7.22, 0.26, 5.11], [5.07, 7.87, 10.55], [6.9, 9.02, 0.97], [0.87, 0.95, 9.16], [6.16, 6.11, 6.17], [8.41, 8.4, 6.02], [6.96, 8.31, 3.78], [9.26, 9.63, 2.21], [2.12, 4.0, 0.86], [5.47, 3.62, 6.12], [4.29, 0.79, 4.28], [1.52, 0.64, 6.37], [2.21, 6.51, 0.11], [6.99, 5.87, 9.14], [10.29, 10.16, 4.68], [4.62, 5.09, 0.51], [4.34, 6.51, 3.21], [6.48, 1.08, 7.47], [10.33, 4.29, 1.33], [6.28, 2.93, 3.9], [1.1, 7.22, 5.76], [5.26, 9.35, 5.88], [3.64, 2.07, 7.01], [8.87, 1.6, 2.22], [2.65, 9.22, 4.88], [1.63, 5.87, 3.27], [3.11, 9.51, 10.39], [3.14, 1.94, 9.7], [10.61, 2.59, 7.21], [3.13, 7.52, 8.17], [3.9, 3.89, 3.14], [6.81, 5.63, 3.53], [8.98, 0.43, 7.22], [4.61, 8.99, 2.63], [6.04, 8.35, 8.1], [8.48, 8.76, 8.83], [7.82, 3.95, 1.32], [9.2, 5.87, 6.21], [0.96, 4.64, 6.14], [4.17, 5.13, 8.34], [10.11, 6.73, 0.6], [6.11, 0.67, 2.08], [9.72, 3.93, 9.48], [0.41, 9.45, 10.45], [3.62, 6.02, 5.72], [7.86, 3.53, 7.35], [9.52, 7.09, 3.49], [0.61, 1.65, 1.22], [0.39, 8.99, 7.81], [5.64, 0.03, 9.77], [9.46, 4.54, 3.62], [3.51, 0.82, 1.6], [1.41, 9.84, 2.17], [0.31, 6.15, 8.39], [8.72, 2.49, 5.04], [8.68, 1.01, 10.11], [3.77, 10.42, 7.92]]}}, "density": {"method": "The volume that VASP's r²SCAN+rVV10 gave after the learned potential's quench.", "known_error": "It was 4% from the measured density (root mean square) in 45 oxide glasses and dense films.", "g_per_cm3": 7.18}, "thermal_conductivity": {"method": "Calculated by the harmonic theory of Allen and Feldman, in r²SCAN+rVV10 without spin, by our plane-wave PAW DFT code. That relaxed the cell's atoms again at its volume, to 0.003 eV/Å, and found its force constants by perturbation theory, at 500 eV and Γ. They were interpolated to 4×4×4 wavevectors, with the long-ranged forces of the Born charges. A mode's diffusivity sums its couplings to the others by the heat flux, and we gave that sum's delta function a Gaussian's standard deviation of 1.2 meV, which is four spacings of the lower half of the modes. The modes have Bose–Einstein statistics, and the structure is frozen at every temperature. Anharmonicity, the long free paths of sound waves, any electrons' heat and a film's interfaces are left out.", "known_error": "It usually reads low, and it failed its check on films. For about 55 bulk oxide glasses at room temperature, it gave a median 0.8 of the measured value, and 0.65 to 1.1 for eight in ten. About a quarter of those were measured as diffusivities, which we multiplied by our own heat capacities. For 19 oxide and nitride films the median was 0.8 too, but that range was 0.5 to 1.6, and it predicted the changes between one laboratory's films no better than assuming none. In–Zn and In–Ga–Zn oxides read 0.45 to 0.75, and no oxide of Hf or Zr could be checked. Other temperatures are nearly unchecked, and the cold values can be much lower still, as Si₃N₄'s was at 100 K.", "at_300_k_w_per_m_k": 0.865, "along_x_y_and_z_at_300_k_w_per_m_k": [0.887, 0.808, 0.899], "by_temperature_w_per_m_k": {"100 K": 0.379, "150 K": 0.56, "200 K": 0.698, "250 K": 0.796, "300 K": 0.865, "400 K": 0.949, "500 K": 0.994, "600 K": 1.02}}, "dielectric_response": {"method": "Perturbation theory in r²SCAN+rVV10 by our DFT code, on a shifted 2×2×2 mesh, with the ions' part from the harmonic modes at Γ. One soft mode can dominate that part in a cell.", "known_error": "These weren't themselves checked against measurements. In 356 oxide cells both constants were a median 2% above those of a method in VASP, whose static constant erred by about 25% against measured oxides. That one was 1.6 to 1.8 times too high for five of nine films with much La or Zr, and only 0.4 to 0.6 of the four highest measured constants, those of Nb₂O₅, SrTa₂O₆, LaLuO₃ and a bismuth borate.", "electronic_dielectric_constant": 3.77, "static_dielectric_constant": 17.0, "mean_born_charges_e": {"Hf": 4.71, "Mg": 2.11, "O": -2.28}}, "notes_on_the_results": {"remarks": ["2 of the 6 melts showed Bragg peaks at first, and ended amorphous only when cooled again, faster."]}, "run_times": ["r²SCAN+rVV10 relaxation, perturbation theory with a field and Allen–Feldman sums in our DFT code (101 atoms): 668 s on 16 vCPUs (AMD EPYC)."]}